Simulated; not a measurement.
{"formula": "HSeF", "space_group": "P1", "property": "band gap", "method": {"name": "HSE06, without phonons or spin–orbit coupling", "program": "dft", "known_error": "In our tests HSE06 closed several narrow gaps, of up to 0.3 eV, and an optical one of 0.75 eV. A zero can also be false where the real crystal has a lower symmetry."}, "notes": ["The calculation keeps the crystal's symmetry, so it could miss a gap that needs orbitals or charges to order, or atoms to pair."], "caution": "The crystal's structure or ground state is in some doubt; see the notes after the results.", "values": {"band_gap_eV": 0.0}, "structure": {"cell": {"a": 3.601, "b": 3.794, "c": 6.701, "alpha": 86.86, "beta": 85.28, "gamma": 88.9}, "sites": [["H", "1a", 0, 0, 0], ["H", "1a", 0.079, 0.4984, 0.0044], ["Se", "1a", 0.268, 0.1743, 0.4484], ["Se", "1a", 0.8141, 0.7503, 0.5562], ["F", "1a", 0.2353, 0.7072, 0.0129], ["F", "1a", 0.8434, 0.216, 0.9916]], "relaxed_in": "r²SCAN+rVV10", "starting_structure": "a calculated one from the Alexandria database"}, "ground_state": {"method": "r²SCAN+rVV10", "program": "dft", "energy_above_hull_meV_per_atom": 88, "band_gap_eV": 0.0, "magnetic_order": "none"}, "notes_on_the_results": {"notes": ["The bands touch, cross or nearly do, so any gap is under 0.05 eV.", "The band edges aren't followed once the gap has closed, so how far the bands overlap or have crossed is unknown.", "The remaining notes are on the crystal's structure and ground state.", "The ground state's bands, in r²SCAN+rVV10, touch or overlap only slightly, and that functional can close a real gap."]}, "run_times": {"this_property": ["HSE06 single point with band energies (6 atoms, 160 k-points, bands at 6 k-points): 8 s on 16 vCPUs (AMD EPYC)."]}}